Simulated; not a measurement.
{"formula": "Sc3ZrAl2", "space_group": "P4/mmm", "property": "electric field gradients and quadrupole couplings", "method": {"name": "r²SCAN", "program": "dft", "known_error": "In our tests on 74 crystals, 83 quadrupole couplings of various elements lay typically 10% from the measured ones, and within 25% four times in five, though small ones can be far off."}, "notes": ["The gradients are for atoms at rest. Vzz is the tensor's principal value of largest size. A coupling is the size of eQVzz/h, for the isotope's tabulated quadrupole moment Q (Stone, IAEA, INDC(NDS)-0833, 2021). A site's number counts its element's sites in the structure's order."], "caution": "Some of these results are doubtful; see the notes after them.", "structure": {"cell": {"a": 3.313, "c": 11.394}, "sites": [["Sc", "1a", 0, 0, 0], ["Sc", "2g", 0, 0, 0.3126], ["Zr", "1d", 0.5, 0.5, 0.5], ["Al", "2h", 0.5, 0.5, 0.1561]], "relaxed_in": "r²SCAN", "starting_structure": "a calculated one from the Alexandria database"}, "values": {"sites": {"Sc1": {"Vzz_1e21_V_per_m2": 0.09, "asymmetry": 0.0, "isotope": "45Sc", "quadrupole_coupling_size_MHz": 0.492, "highest_NQR_line_MHz": 0.106}, "Sc2": {"Vzz_1e21_V_per_m2": 0.27, "asymmetry": 0.0, "isotope": "45Sc", "quadrupole_coupling_size_MHz": 1.45, "highest_NQR_line_MHz": 0.31}, "Zr": {"Vzz_1e21_V_per_m2": 4.02, "asymmetry": 0.0, "isotope": "91Zr", "quadrupole_coupling_size_MHz": 17.1, "highest_NQR_line_MHz": 5.13}, "Al": {"Vzz_1e21_V_per_m2": -0.71, "asymmetry": 0.0, "Vzz_axis": "along c", "isotope": "27Al", "quadrupole_coupling_size_MHz": 2.51, "highest_NQR_line_MHz": 0.754}}}, "ground_state": {"method": "r²SCAN", "program": "dft", "energy_above_hull_meV_per_atom": 64, "magnetic_order": "none"}, "notes_on_the_results": {"notes": ["By Löwdin's projections, Al's p orbital along the axis of Vzz holds 0.94 electrons, and the two across it 0.83 each on average. These counts move charge from anions to cations, so they compare only between sites with like neighbours, and to about 0.03 electron. In our tests an imbalance of under 0.2 electron followed the gradient poorly.", "At Sc1, Sc2 and Zr, a coarser mesh of k-points may change the gradient by up to a quarter, or by 0.04 × 10²¹ V/m² where it is small."]}, "run_times": {"this_property": ["r²SCAN single point with electric field gradients (6 atoms, 3,240 k-points): 8 s on 16 vCPUs (AMD EPYC).", "r²SCAN single point with electric field gradients (6 atoms, 1,536 k-points): 16 s on 4 vCPUs (AMD EPYC).", "r²SCAN single point (6 atoms, 1,024 k-points): 16 s on 4 vCPUs (AMD EPYC).", "Together these used 4.3 vCPU-minutes."]}}